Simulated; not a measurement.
{"formula": "BaSc2Bi2S", "space_group": "P4/mmm", "property": "relaxed structure and formation energy", "method": {"name": "r²SCAN+rVV10", "program": "our DFT code", "known_error": "On compounds with a large volume per atom in our tests, it missed measured formation enthalpies by 0.06 eV per atom and volumes by 1.7% on average. Its competing phases and elements may have used one too. Put on one zero, their energies agreed within 0.13 meV per atom in nine of ten, but about one magnetic run in fifty ended in another state."}, "notes": ["A learned potential took the relaxation's first steps, and DFT finished it. No distortion of lower symmetry was looked for, except any that an order of spins or orbitals brings, so the crystal may be unstable against one.", "The hull is built from a list of measured and predicted phases of these elements, in the same method. Most of those were relaxed by a learned potential and then loosely by DFT, which in a few left the potential's cell as it was.", "In our tests the cohesive energies of 22 transition metals missed by 0.4 eV per atom on average, and a compound carries its elements' errors in proportion.", "Without spin–orbit coupling, which lowers free atoms of Tl, Pb, Bi and Po, the cohesive energy is too high.", "The states at the Fermi level are averaged over about 0.1 eV.", "Our list of phases has no other structure of this formula, so none was compared."], "structure": {"cell": {"a": 4.905, "c": 7.188}, "sites": [["Ba", "1a", 0, 0, 0], ["Sc", "2e", 0, 0.5, 0.5], ["Bi", "2h", 0.5, 0.5, 0.233], ["S", "1b", 0, 0, 0.5]], "relaxed_in": "r²SCAN+rVV10", "before_relaxation": {"source": "a calculated one from the Alexandria database", "space_group": "P4/mmm", "cell": {"a": 4.931, "c": 7.344}, "sites": [["Ba", "1a", 0, 0, 0], ["Sc", "2e", 0, 0.5, 0.5], ["Bi", "2h", 0.5, 0.5, 0.2329], ["S", "1b", 0, 0, 0.5]]}}, "values": {"formation_energy_eV_per_atom": -1.381, "energy_above_hull_meV_per_atom": 11, "cohesive_energy_eV_per_atom": 4.52, "band_gap_eV": 0.0, "states_at_fermi_level_per_eV_per_atom": 0.39, "unenhanced_sommerfeld_coefficient_mJ_per_K2_per_mol_of_atoms": 0.91, "density_g_per_cm3": 6.5, "volume_Å3_per_atom": 28.83, "magnetic_order": "none", "formation_energy_with_spin_orbit_eV_per_atom": -1.363, "band_gap_with_spin_orbit_eV": 0.0, "states_at_fermi_level_with_spin_orbit_per_eV_per_atom": 0.4, "dimensions_of_bonding": 3, "is_polar": false, "nearest_neighbours_Å": {"Sc–S": 2.45, "Sc–Bi": 3.11, "Ba–S": 3.59}, "neighbours": {"Ba": "2 S at 3.59 Å and 8 Bi at 3.85 Å", "Sc": "2 S at 2.45 Å (180° apart), 4 Bi at 3.11 Å and 4 Sc at 3.47 Å", "Bi": "4 Sc at 3.11 Å, 1 Bi at 3.35 Å and 4 Ba at 3.85 Å [1 more Bi at 3.84 Å]", "S": "4 Sc at 2.45 Å and 2 Ba at 3.59 Å [SSc₄Ba₂ octahedron, uneven bonds]"}, "lowest_mixture_of_other_formulas": [{"formula": "ScBi", "space_group": "P6_3/mmc", "share_of_atoms": 0.667, "formation_energy_eV_per_atom": -0.864, "structure_is_from": "our own calculations"}, {"formula": "BaS", "space_group": "Fm-3m", "share_of_atoms": 0.333, "formation_energy_eV_per_atom": -2.448, "structure_is_from": "the Materials Project"}], "energy_above_that_mixture_meV_per_atom": 11}, "notes_on_the_results": {"notes": ["The values with spin–orbit coupling rest on a further run, with no atom moved. All the others leave it out. In our tests on six compounds, our DFT code and VASP differed by 0.01 eV per atom on average in the coupling's effect on the formation energy. The coupling's change in the states at the Fermi level is only rough, above all near a band's edge, since its tetrahedra aren't corrected for the bands' curvature.", "The formation energy is relative to bcc Ba, hcp Sc (ferromagnetic in r²SCAN+rVV10, unlike the real metal; the moments lower it by about 40 meV per atom), rhombohedral Bi and orthorhombic S₈.", "No lower state came from starting with parallel or opposed spins."]}, "run_times": {"relaxation_and_ground_state": ["The learned potential PET-MAD, first guess at the structure, which DFT may not use (6 atoms): 12 s on 4 vCPUs (Intel Xeon).", "Our DFT code, r²SCAN+rVV10 single point, 12 runs: from 7 s to 14 s (both of those: 6 atoms, 245 k-points, spin-polarised, light settings) on 4 vCPUs (AMD EPYC), summing to 2.1 min.", "Our DFT code, r²SCAN+rVV10 single point, 2 runs (12 atoms, spin-polarised, light settings): 12 s (5×5×5 k-mesh) and 16 s (96 k-points) on 16 vCPUs (AMD EPYC).", "Our DFT code, r²SCAN+rVV10 relaxation (6 atoms, 216 k-points, 5 steps): 20 s on 4 vCPUs (AMD EPYC).", "Our DFT code, r²SCAN+rVV10 relaxation (6 atoms, 490 k-points, 5 steps): 10 s on 16 vCPUs (AMD EPYC).", "Our DFT code, r²SCAN+rVV10 single point with band energies (6 atoms, 256 k-points, bands at 144 k-points): 12 s on 16 vCPUs (AMD EPYC).", "Our DFT code, r²SCAN+rVV10 single point with density of states (6 atoms, 108 k-points, 864-point k-mesh for the density of states): 15 s on 4 vCPUs (AMD EPYC).", "Our DFT code, r²SCAN+rVV10+SOC single point with density of states (6 atoms, 108 k-points, 864-point k-mesh for the density of states): 15 s on 16 vCPUs (AMD EPYC).", "Together these used 29 vCPU-minutes."]}}